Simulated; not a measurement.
{"material": "amorphous Zr₀.₈Mg₀.₂O₁.₈ on monolayer MoS₂", "family": "amorphous insulators on monolayer channels", "design": {"channel": "MoS2", "host": "Zr", "guest": "Mg", "share": 0.2, "nitrogen": 0}, "what": "one cell of amorphous Zr₀.₈Mg₀.₂O₁.₈", "formula": "Mg7Zr28O63", "method": "Quenched from the melt with the learned potential PET-MAD, which also gave the vibrations, and relaxed with its cell in r²SCAN (our DFT code). The gap with vibrations is from one snapshot, so its difference from the gap at rest is noisy. A gap is at Γ. It passes over one filled level for every 20 anions, and up to as many empty ones that are spread over fewer than ten atoms. The optical permittivity is from r²SCAN in VASP.", "check_against_measurements": {"summary": "This method failed its check, against 20 barriers for holes by photoemission on MoS₂ and WS₂ of one or more layers. A change of insulator was 1.31 eV off (root mean square), where 0.5 was allowed and predicting no change gives 1.28. The values were 1.0 eV off, and the worst, one each of TiO₂ and ZnO, 2.5 eV. Three changes of channel on silica were 0.95 eV off, against 0.57. Six conduction edges by internal photoemission were from 0.4 eV too low to 1.4 eV too high. These figures are from before hydrogen was tethered to the anions in the melt. The channel's gap, which the barrier for electrons subtracts, is unchecked, as are the density, the permittivity and the bonds.", "properties": {}}, "caveats": ["By our own rule, a cell is partly crystallised if its cations' strongest Bragg peak is over half a perfect crystal's. Glassy ones have 0.15 to 0.4 of it, and some lie between.", "The hybrid's gaps of these glasses can miss those of real films by about 2 eV either way. Silica's is 9.9 eV against a measured 8.9 (Afanas'ev and Stesmans, 2000)."], "quench_ps": 14.4, "partly_crystallised": false, "density_g_cm3": 4.83, "optical_permittivity_zz": 4.182, "gap_ev": {"r2scan": 4.254, "hse06": 5.34, "dielectric_dependent_pbe0": 6.002, "dielectric_dependent_pbe0_with_vibrations": 5.959}, "cations": {"Mg": {"anions_around": 4.857, "median_bond_angstrom": 2.037}, "Zr": {"anions_around": 6.25, "median_bond_angstrom": 2.119}}, "largest_force_left_ev_angstrom": 0.019, "structure_from_learned_potential": {"lattice_angstrom": [[10.9, 0.0, 0.0], [0.0, 10.9, 0.0], [0.0, 0.0, 10.9]], "sites_fractional": [["O", 0.1895, 0.6788, 0.4759], ["O", 0.0186, 0.5828, 0.2917], ["O", 0.5307, 0.1717, 0.4791], ["O", 0.2193, 0.4708, 0.0372], ["Mg", 0.6096, 0.4003, 0.0816], ["Zr", 0.065, 0.8372, 0.0126], ["O", 0.5195, 0.8596, 0.4818], ["Zr", 0.2999, 0.5095, 0.4173], ["Zr", 0.5091, 0.3173, 0.6043], ["O", 0.2903, 0.6242, 0.2775], ["O", 0.2803, 0.1364, 0.4418], ["Zr", 0.9918, 0.3449, 0.4452], ["O", 0.4596, 0.4254, 0.772], ["O", 0.2882, 0.238, 0.9761], ["O", 0.8133, 0.0025, 0.1115], ["Mg", 0.0817, 0.4456, 0.9001], ["O", 0.7718, 0.8759, 0.4552], ["O", 0.72, 0.0634, 0.3184], ["Zr", 0.9177, 0.4822, 0.1921], ["Zr", 0.9419, 0.1541, 0.1148], ["O", 0.972, 0.5233, 0.0209], ["O", 0.9129, 0.781, 0.9232], ["Zr", 0.3946, 0.2134, 0.3277], ["O", 0.6097, 0.5863, 0.3294], ["Zr", 0.3549, 0.7881, 0.558], ["Zr", 0.3283, 0.611, 0.092], ["Zr", 0.7021, 0.2025, 0.8761], ["O", 0.8095, 0.3113, 0.7838], ["Mg", 0.6262, 0.7068, 0.7296], ["O", 0.3935, 0.59, 0.5645], ["O", 0.3119, 0.9696, 0.0035], ["O", 0.4959, 0.5359, 0.1001], ["O", 0.7226, 0.8551, 0.7644], ["Mg", 0.1287, 0.0382, 0.3714], ["Zr", 0.6152, 0.6838, 0.1504], ["Zr", 0.867, 0.9158, 0.2893], ["Zr", 0.6475, 0.1168, 0.1549], ["O", 0.4559, 0.7813, 0.1482], ["Zr", 0.9144, 0.1457, 0.6727], ["O", 0.0593, 0.2497, 0.9992], ["O", 0.5824, 0.2928, 0.234], ["Zr", 0.7578, 0.9153, 0.9361], ["Zr", 0.4127, 0.2524, 0.8458], ["Zr", 0.8307, 0.61, 0.9313], ["Zr", 0.355, 0.9372, 0.1725], ["O", 0.9497, 0.5288, 0.7836], ["O", 0.2948, 0.371, 0.274], ["O", 0.9762, 0.0823, 0.2773], ["O", 0.259, 0.1437, 0.202], ["O", 0.5671, 0.1973, 0.7428], ["O", 0.8673, 0.2963, 0.5675], ["O", 0.9743, 0.8075, 0.1768], ["O", 0.1968, 0.7565, 0.1108], ["O", 0.0508, 0.0169, 0.0408], ["O", 0.9415, 0.5088, 0.5365], ["Zr", 0.8426, 0.8454, 0.6214], ["Mg", 0.3329, 0.8546, 0.8547], ["O", 0.2514, 0.9399, 0.5948], ["O", 0.0589, 0.1765, 0.518], ["Zr", 0.3529, 0.5833, 0.7614], ["O", 0.8369, 0.0724, 0.8534], ["O", 0.2414, 0.8997, 0.3106], ["O", 0.4534, 0.766, 0.7208], ["O", 0.1923, 0.4907, 0.7612], ["O", 0.7745, 0.2417, 0.0699], ["O", 0.0166, 0.8723, 0.3982], ["O", 0.6562, 0.4199, 0.5557], ["O", 0.4843, 0.0607, 0.2348], ["O", 0.6876, 0.7442, 0.9885], ["O", 0.7064, 0.559, 0.8075], ["O", 0.4514, 0.3828, 0.4327], ["O", 0.9868, 0.7358, 0.6491], ["O", 0.3493, 0.6794, 0.9195], ["O", 0.3356, 0.274, 0.6535], ["O", 0.7205, 0.7892, 0.2529], ["O", 0.1538, 0.4311, 0.4977], ["Zr", 0.0901, 0.5859, 0.6275], ["Zr", 0.6408, 0.4166, 0.3687], ["O", 0.7473, 0.5309, 0.1003], ["O", 0.0234, 0.3231, 0.2259], ["O", 0.1497, 0.9025, 0.8541], ["O", 0.0907, 0.163, 0.7597], ["Zr", 0.2256, 0.1301, 0.6219], ["O", 0.2273, 0.7179, 0.699], ["Zr", 0.1745, 0.0941, 0.9158], ["Zr", 0.8099, 0.4721, 0.6643], ["Zr", 0.6349, 0.0178, 0.4764], ["Mg", 0.1111, 0.8612, 0.6844], ["O", 0.7539, 0.0565, 0.6062], ["O", 0.6217, 0.0358, 0.982], ["O", 0.7355, 0.6722, 0.5894], ["O", 0.552, 0.2737, 0.9726], ["Mg", 0.6615, 0.7306, 0.4305], ["O", 0.9762, 0.9736, 0.6491], ["O", 0.8222, 0.3942, 0.3355], ["Zr", 0.1975, 0.308, 0.1303], ["Zr", 0.1202, 0.7467, 0.3024], ["O", 0.322, 0.0876, 0.7908]]}, "structure_after_r2scan": {"lattice_angstrom": [[10.985, 0.12, -0.03], [0.12, 10.521, 0.033], [-0.03, 0.033, 11.103]], "sites_fractional": [["O", 0.1943, 0.6787, 0.4767], ["O", 0.0343, 0.5691, 0.3019], ["O", 0.5335, 0.1764, 0.4799], ["O", 0.2225, 0.4792, 0.0461], ["Mg", 0.6172, 0.3945, 0.0816], ["Zr", 0.0663, 0.8312, 0.0136], ["O", 0.521, 0.8552, 0.4857], ["Zr", 0.2953, 0.5082, 0.4196], ["Zr", 0.5034, 0.3325, 0.6063], ["O", 0.2977, 0.6277, 0.2803], ["O", 0.2804, 0.1397, 0.4417], ["Zr", 0.9923, 0.3528, 0.4428], ["O", 0.4593, 0.4272, 0.7744], ["O", 0.2802, 0.2465, 0.9664], ["O", 0.8126, 0.999, 0.1102], ["Mg", 0.0796, 0.4368, 0.9023], ["O", 0.7741, 0.8685, 0.4526], ["O", 0.7223, 0.063, 0.3162], ["Zr", 0.9224, 0.4912, 0.1925], ["Zr", 0.9383, 0.1569, 0.1132], ["O", 0.9764, 0.5277, 0.0228], ["O", 0.9134, 0.7788, 0.927], ["Zr", 0.3958, 0.2117, 0.3307], ["O", 0.6122, 0.5808, 0.3257], ["Zr", 0.3541, 0.7859, 0.5579], ["Zr", 0.3361, 0.618, 0.0966], ["Zr", 0.6965, 0.2053, 0.8733], ["O", 0.805, 0.3087, 0.7753], ["Mg", 0.6225, 0.7084, 0.7266], ["O", 0.394, 0.5802, 0.571], ["O", 0.3115, 0.9806, 0.0026], ["O", 0.5011, 0.5349, 0.1003], ["O", 0.7267, 0.851, 0.7637], ["Mg", 0.1178, 0.0352, 0.3846], ["Zr", 0.6178, 0.6839, 0.1482], ["Zr", 0.8675, 0.911, 0.2884], ["Zr", 0.6446, 0.11, 0.1533], ["O", 0.4592, 0.786, 0.1476], ["Zr", 0.9092, 0.1514, 0.6736], ["O", 0.0568, 0.2543, 0.9973], ["O", 0.5834, 0.2891, 0.2324], ["Zr", 0.7601, 0.9137, 0.9332], ["Zr", 0.4103, 0.2466, 0.8428], ["Zr", 0.8289, 0.605, 0.929], ["Zr", 0.3446, 0.943, 0.1719], ["O", 0.9489, 0.5205, 0.7835], ["O", 0.284, 0.3693, 0.2803], ["O", 0.976, 0.0803, 0.2717], ["O", 0.2725, 0.1433, 0.1945], ["O", 0.5658, 0.1987, 0.7401], ["O", 0.8679, 0.3019, 0.5619], ["O", 0.9791, 0.7967, 0.1784], ["O", 0.2059, 0.7716, 0.1187], ["O", 0.05, 0.0163, 0.0392], ["O", 0.9435, 0.5165, 0.5362], ["Zr", 0.8418, 0.8472, 0.6201], ["Mg", 0.3383, 0.8717, 0.8555], ["O", 0.2446, 0.941, 0.5933], ["O", 0.0575, 0.1739, 0.513], ["Zr", 0.349, 0.5874, 0.7704], ["O", 0.8354, 0.0729, 0.851], ["O", 0.2398, 0.905, 0.3165], ["O", 0.4484, 0.7687, 0.7226], ["O", 0.1929, 0.4873, 0.7721], ["O", 0.768, 0.2446, 0.0658], ["O", 0.0143, 0.8688, 0.3994], ["O", 0.6564, 0.4188, 0.5531], ["O", 0.4883, 0.0517, 0.2395], ["O", 0.6867, 0.7434, 0.9871], ["O", 0.7059, 0.5575, 0.8058], ["O", 0.4514, 0.3858, 0.4287], ["O", 0.986, 0.7336, 0.655], ["O", 0.3454, 0.6876, 0.9235], ["O", 0.3359, 0.2745, 0.6554], ["O", 0.7271, 0.7823, 0.2516], ["O", 0.155, 0.4258, 0.5076], ["Zr", 0.0914, 0.5792, 0.6348], ["Zr", 0.6448, 0.4068, 0.3692], ["O", 0.7519, 0.5293, 0.096], ["O", 0.0221, 0.3222, 0.2164], ["O", 0.1482, 0.8985, 0.8582], ["O", 0.0869, 0.1713, 0.7556], ["Zr", 0.2215, 0.1356, 0.6182], ["O", 0.2251, 0.7144, 0.6947], ["Zr", 0.1678, 0.0979, 0.9119], ["Zr", 0.8085, 0.4786, 0.6585], ["Zr", 0.6356, 0.0167, 0.4717], ["Mg", 0.1094, 0.8611, 0.6902], ["O", 0.7547, 0.0542, 0.601], ["O", 0.622, 0.035, 0.9787], ["O", 0.7338, 0.6659, 0.5905], ["O", 0.5465, 0.2754, 0.9691], ["Mg", 0.6634, 0.7236, 0.4295], ["O", 0.9741, 0.9742, 0.6524], ["O", 0.8261, 0.3992, 0.3313], ["Zr", 0.1978, 0.3103, 0.1291], ["Zr", 0.1261, 0.747, 0.3042], ["O", 0.3173, 0.0795, 0.7886]]}, "run_times": ["r²SCAN and HSE06 on the channel in our DFT code, 2 runs (3 to 12 atoms): 8 to 30 s each on 16 vCPUs (AMD EPYC, Intel Xeon).", "melt, quench and vibrations of the glass with PET-MAD, 6 runs (98 atoms): 1,348 to 2,539 s each on 4 vCPUs (AMD EPYC).", "r²SCAN relaxation of the glass in our DFT code, 6 runs (98 atoms): 128 to 372 s each on 16 vCPUs (AMD EPYC, Intel Xeon).", "levels of the glass in our DFT code, once with HSE06 and twice with dielectric-dependent PBE0, 6 runs (98 atoms): 221 to 658 s each on 16 vCPUs (AMD EPYC, Intel Xeon).", "melt and quench of the film with PET-MAD, 16 runs (124 atoms): 1,217 to 3,455 s each on 4 vCPUs (AMD EPYC, Intel Xeon).", "relaxation of the sheet on the film with PET-MAD and D3, 16 runs (160 atoms): 345 to 771 s each on 4 vCPUs (AMD EPYC, Intel Xeon).", "r²SCAN+rVV10 relaxation of the stack in our DFT code, 16 runs (160 atoms): 58 to 186 s each on 16 vCPUs (AMD EPYC, Intel Xeon)."]}